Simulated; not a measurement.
{"formula": "FeRh2Zn", "space_group": "P4/mmm", "property": "altermagnetism and spin splitting", "method": {"name": "r²SCAN", "program": "dft", "known_error": "Its classing of a given order agreed with a second analysis for all 137 antiferromagnets in our tests, so it is as sure as the calculated order and structure."}, "notes": ["The remaining notes are on the crystal's structure and ground state.", "r²SCAN puts the magnetic metals Cr, Fe and Co too low in energy beside many of their compounds, so one that has been made can seem unstable, most of all where that element is among its competing phases.", "r²SCAN can give a metal moments that are too large, or that the real one lacks, and can choose the wrong order."], "structure": {"cell": {"a": 4.189, "c": 3.018}, "sites": [["Fe", "1a", 0, 0, 0], ["Rh", "2e", 0, 0.5, 0.5], ["Zn", "1c", 0.5, 0.5, 0]], "relaxed_in": "r²SCAN", "starting_structure": "a calculated one from the Open Quantum Materials Database"}, "values": {"is_altermagnet": false, "largest_spin_moment_within_a_sphere_μB": 3.46}, "ground_state": {"method": "r²SCAN", "program": "dft", "energy_above_hull_meV_per_atom": 43, "magnetic_order": "antiferromagnetic"}, "notes_on_the_results": {"notes": ["In the calculated order, spins are parallel out to 3.02 Å, and opposed in all of the Fe–Fe pairs at 4.19 Å and in all at 5.16 Å. The real crystal's pattern can be another.", "It isn't an altermagnet, since a translation takes one spin's atoms to the other's, which makes the two spins' bands the same at every k-point. None of the orders that were searched is one.", "The remaining notes are on the crystal's structure and ground state.", "The crystal lies 43 meV per atom above another structure of this formula, one from the Materials Project in space group Fm-3m."]}}